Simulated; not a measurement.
{"formula": "AcBiCd2O6", "space_group": "R3", "property": "effective masses", "method": {"name": "r²SCAN without spin–orbit coupling or phonons, as the bare bands' conductivity masses, averaged over each edge's carriers at 300 K", "program": "The DFT code and BoltzTraP2 26.3.1"}, "notes": ["A carrier's mass is the harmonic mean over directions.", "The distance to the next band is the least at one k-point, among the states within 0.1 eV of the edge.", "Spin–orbit coupling on its heavy atoms can change the masses markedly.", "Coordinates of k are in the reciprocal axes of the conventional cell.", "The remaining notes are on the crystal's structure and ground state.", "The gap of an oxide of Zn, Cd, In or tetravalent Sn in r²SCAN is often half the real one."], "caution": "Some of these results are doubtful; see the notes after them.", "values": {"electron_mass_mₑ": 0.3, "electron_masses_by_direction_mₑ": {"in the ab plane": 0.29, "along c": 0.34}, "electron_density_of_states_mass_mₑ": 0.29, "effective_density_of_conduction_states_at_300_K_per_cm3": 4e+18, "conduction_bottom_at": "Γ", "distance_to_the_next_conduction_band_eV": 3.33, "hole_mass_mₑ": 4.7, "hole_masses_by_direction_mₑ": {"in the ab plane": 4.0, "along c": 7.4}, "hole_density_of_states_mass_mₑ": 12, "effective_density_of_valence_states_at_300_K_per_cm3": 1.1e+21, "valence_top_at": "near k = (0.46, 0.08, 0.21)", "distance_to_the_next_valence_band_eV": 0.0}, "structure": {"cell": {"a": 5.847, "c": 15.443}, "sites": [["Bi", "3a", 0, 0, 0], ["Cd", "3a", 0, 0, 0.213], ["Cd", "3a", 0, 0, 0.7042], ["Ac", "3a", 0, 0, 0.4843], ["O", "9b", 0.0286, 0.3368, 0.6008], ["O", "9b", 0.0717, 0.6905, 0.7577]], "relaxed_in": "r²SCAN", "starting_structure": "a calculated one from the Alexandria database"}, "ground_state": {"method": "r²SCAN", "program": "dft", "energy_above_hull_meV_per_atom": 38, "magnetic_order": "none"}, "notes_on_the_results": {"notes": ["HSE06 puts the valence top at zone-boundary point k = (0.5, 0, 0.5), so the holes' masses may differ from these.", "The gap of these bands, 1.26 eV, is well under HSE06's with spin–orbit coupling, 2.14, so a light band's mass is probably too light."], "on_the_method": {"known_error": "We have no test on bands as narrow as its holes', whose masses depend strongly on the functional, and whose real carriers often hop as small polarons."}}, "run_times": {"this_property": ["r²SCAN single point with band energies, 3 runs (10 atoms, 4×4×4 k-mesh): from 21 s (bands at 1 k-point) to 42 s (bands at 60 k-points) on 4 vCPUs (Intel Xeon), summing to 94 s.", "r²SCAN single point with band energies, 4 runs (10 atoms, 4×4×4 k-mesh): from 11 s to 35 s (both of those: bands at 320 k-points) on 16 vCPUs, summing to 90 s.", "BoltzTraP2, band interpolation and Boltzmann transport (10 atoms, 4 bands, 568 irreducible k-points): 41 s on 4 vCPUs (AMD EPYC).", "Together these used 33 vCPU-minutes."]}}